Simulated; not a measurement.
{"subject": "Diffusion of one Ni adatom at an A step (with a square microfacet) of Pd(111)", "series": ["Adatoms at an A step (with a square microfacet) of Pd(111), in which the adatom changes", "Ni adatoms at an A step (with a square microfacet) of metals' close-packed faces, in which the substrate's metal changes"], "substrate": "The cell has Pd₈₀ and one adatom, in 10.96 × 11.30 Å at 90°, and is 24.4 Å high. It was cut from the fcc crystal (a = 3.875 Å in PBEsol), with close-packed rows along x, and its lowest 40 atoms are held. The slab is the vicinal (3 2 2) face, whose straight steps have no kinks and lie only four or five rows apart. The clean slab was relaxed in each semilocal method, also from one random shake, which found nothing lower by over 0.02 eV. No other reconstruction was tried, whatever the real face does.", "method": {"PBEsol": "Plane-wave PAW in the DFT code, with a cutoff of 420 eV (the middle of a smooth one), 3 × 3 k-points centred on Γ, Gaussian smearing of 0.15 eV extrapolated to zero, and a dipole correction. Spin is collinear, with a free moment. Each site and saddle is converged to 0.03 eV/Å on DFT's own forces, and each saddle's DFT curvature along its path is negative or nearly zero, unless a doubt says otherwise. Forces had an SCF tolerance of 1e-6 eV an atom, which is looser than the default. Each energy had the default, and the program's search for lower electronic states. In a magnetic slab that search keeps the order of the slab's moments.", "r²SCAN+rVV10": "Converged in the same way at its own lattice constant (+0.4%), with a cutoff of 510 eV. Its points began at PBEsol's, and it had no search of its own for other sites or paths.", "RPBE": "Converged in the same way at its own lattice constant (+2.7%), with a cutoff of 420 eV. Its points began at PBEsol's, and it had no search of its own for other sites or paths.", "search": "The learned potential PET-OMat-S v1.0.0, corrected to this case's 28 PBEsol points, proposed the structures. From 19 unlike places it found 7 sites and traced 4 paths between sites, and 3 exchanges with one surface atom, of which DFT followed the lowest if it came within about 0.6 eV of the hops. Every energy here is DFT's, but which sites a saddle joins, and the stability of each point in other directions, rest on that corrected potential.", "left_out": "The energies have no zero-point or thermal part, and no spin–orbit coupling. The cell is neutral, and the surface has no defects but those named."}, "known_errors": ["Against 5 measured barriers along steps, r²SCAN+rVV10's median error is 35% (0.27 eV), and against 10 measured Ehrlich–Schwoebel barriers it is 0.15 eV (120% of their mean size), with 0.68 eV the worst. PBEsol's are 39% and 136%, and RPBE's 30% and 98%. Always guessing the median measured value would err by 18% and 0.05 eV (44%), so both miss our marks. It was noticed afterwards that one measured descent probably counts from a trap at the step's brink. Counted so, r²SCAN+rVV10's median error falls to 0.10 eV (85%), which still misses. Real steps have kinks, at which descent can be easier. On flat faces, mostly of metals, r²SCAN+rVV10's barriers have a median error of 26% against 87 measurements, which misses our mark of 20%.", "Against 26 measured adsorption energies of metal atoms, nearly all on metals, r²SCAN+rVV10's median error is 26% (0.53 eV; always guessing the measured median gives 15%), and it binds too strongly in 21. That misses our mark of 10%.", "A harder search from other starts, begun on another potential, was made for 7 random cases of this sort (1 slower one had not ended, and may do worse). It changed none of 27 barriers by over 0.03 eV, and 1 more had a value in only one of the searches. Rearranged structures are only met by chance, and it met one over 0.1 eV below the usual search's lowest in none of those cases.", "In 4 random cases at steps, one more layer with a finer k-mesh and more vacuum changed barriers by a mean of 0.02 eV (4% of their mean size) and at most 0.05 eV, and adsorption energies by a mean of 0.01 eV (1% or less of their mean size) and at most 0.01 eV. It changed one case's Ehrlich–Schwoebel barriers by more, from +0.09 to -0.06 eV by a hop, and from -0.07 to -0.16 by exchange. Wider terraces weren't tried. "], "meanings": "An adsorption energy is from the clean slab and the free atom, and is negative where the atom binds. The terrace's hop runs along the step, between the first and second rows behind the edge's own. A barrier for descending counts from the lowest site at the brink, or from the terrace's if the brink has none. An Ehrlich–Schwoebel barrier is the descent's saddle less that of the terrace's hop. In an exchange the adatom takes the place of an atom of the edge, and pushes it out to the step's foot. Exchange on the terrace and along the foot isn't covered, though on some (100) faces it is the terrace's easier move.", "doubts": ["Some of these results are doubtful; see the notes after them."], "energies_eV": {"barrier for hopping on the terrace": {"PBEsol": 0.14, "r²SCAN+rVV10": 0.164, "RPBE": 0.134}, "barrier for hopping along the step's foot": {"PBEsol": 0.609, "r²SCAN+rVV10": 0.498, "RPBE": 0.494}, "barrier for descending by a hop": {"PBEsol": 0.675, "r²SCAN+rVV10": 0.668, "RPBE": 0.569}, "Ehrlich–Schwoebel barrier, by a hop": {"PBEsol": 0.548, "r²SCAN+rVV10": 0.607, "RPBE": 0.479}, "barrier for descending by exchange": {"PBEsol": 0.318, "r²SCAN+rVV10": 0.304, "RPBE": 0.266}, "Ehrlich–Schwoebel barrier, by exchange": {"PBEsol": 0.191, "r²SCAN+rVV10": 0.243, "RPBE": 0.176}, "energy at the step's foot, from the terrace": {"PBEsol": -0.926, "r²SCAN+rVV10": -0.849, "RPBE": -0.724}, "adsorption energy at the step's foot": {"PBEsol": -4.888, "r²SCAN+rVV10": -4.567, "RPBE": -3.687}}, "agreement_between_methods": ["The barrier for hopping along the step's foot spans 0.115 eV among these 3 methods, or 22% of their mean size.", "The adsorption energy at the step's foot spans 1.201 eV among these 3 methods, or 27% of their mean size.", "Of descent by a hop and descent by exchange, descent by exchange is lower in PBEsol, r²SCAN+rVV10 and RPBE.", "They agree on the sign of each energy that more than one of them gives."], "rates_per_second": {"about": "At 25, 100, 250 and 400 °C, for crossing one copy of that saddle from the site that its barrier counts from, by transition-state theory with no tunnelling or recrossing. Every method takes PBEsol's prefactors, which treat the adatom alone, on a held slab, as a quantum harmonic oscillator. The prefactors haven't been checked against measurements, and an error of 0.1 eV in a barrier changes a rate 49-fold at 25 °C and 5.6-fold at 400 °C.", "hopping on the terrace": {"prefactor": "2.8e12, 2.8e12, 2.8e12, 2.8e12 (from vibrations of 3.6, 3.8 and 6.5 THz at the site, and 5.0 and 6.5 THz across the saddle)", "note": "The barrier is under 3 kT from 250 °C in RPBE, and from 400 °C in PBEsol and r²SCAN+rVV10. The motion is then no longer by separate hops, and the rate is only a scale.", "PBEsol": "1.2e10, 3.6e10, 1.2e11, 2.5e11", "r²SCAN+rVV10": "4.7e9, 1.7e10, 7.3e10, 1.6e11", "RPBE": "1.5e10, 4.3e10, 1.4e11, 2.8e11", "fastest_over_slowest": "3.2, 2.5, 1.9, 1.7"}, "hopping along the step's foot": {"prefactor": "5.3e12, 5.3e12, 5.3e12, 5.3e12 (from vibrations of 4.4, 4.6 and 5.9 THz at the site, and 3.4 and 6.6 THz across the saddle)", "PBEsol": "2.7e2, 3.2e4, 7.2e6, 1.4e8", "r²SCAN+rVV10": "2.0e4, 1.0e6, 8.4e7, 9.8e8", "RPBE": "2.4e4, 1.1e6, 9.2e7, 1.1e9", "fastest_over_slowest": "88, 36, 13, 7.3"}, "descending by a hop": {"prefactor": "2.9e12, 2.9e12, 2.9e12, 2.9e12 (from vibrations of 3.6, 3.8 and 6.5 THz at the site, and 4.8 and 6.3 THz across the saddle)", "PBEsol": "1.1e1, 2.2e3, 9.2e5, 2.6e7", "r²SCAN+rVV10": "1.5e1, 2.8e3, 1.1e6, 2.9e7", "RPBE": "7.1e2, 6.1e4, 9.7e6, 1.6e8", "fastest_over_slowest": "62, 27, 10, 6.2"}, "descending by exchange": {"prefactor": "2.8e12, 2.8e12, 2.8e12, 2.8e12 (assumed to be that for hopping on the terrace, so these rates may be tenfold off or more)", "PBEsol": "1.2e7, 1.4e8, 2.4e9, 1.2e10", "r²SCAN+rVV10": "2.0e7, 2.2e8, 3.3e9, 1.5e10", "RPBE": "8.9e7, 7.1e8, 7.6e9, 2.8e10", "fastest_over_slowest": "7.6, 5, 3.2, 2.5"}}, "sites_and_saddles_in_PBEsol": {"terrace site": {"nearest_neighbours_A": "2 Pd at 2.38, 1 Pd at 2.39", "distance_beyond_the_edge's_row_A": -3.89, "height_over_the_edge's_row_A": 1.85, "most_displaced_atom_of_the_slab": "Pd, by 0.06 Å", "adatom's_Bader_charge_e": 0.29, "adatom's_Hirshfeld_moment_muB": 1.05, "cell's_moment_muB": 5.36, "change_in_the_work_function_eV": -0.33, "atoms_around_the_adatom_A": "Ni 0.00 0.00 0.00; Pd 1.42 0.42 -1.86; Pd -1.42 0.42 -1.86; Pd 0.00 -1.94 -1.40; Pd 0.00 2.69 -2.28; Pd 2.74 -1.89 -1.41; Pd -2.74 -1.89 -1.41"}, "saddle on the terrace": {"energy_over_the_terrace_site_eV": 0.14, "nearest_neighbours_A": "2 Pd at 2.32, 1 Pd at 2.79", "distance_beyond_the_edge's_row_A": -3.46, "height_over_the_edge's_row_A": 1.8, "most_displaced_atom_of_the_slab": "Pd, by 0.18 Å", "adatom's_Bader_charge_e": 0.28, "adatom's_Hirshfeld_moment_muB": 1.05, "cell's_moment_muB": 5.91, "change_in_the_work_function_eV": -0.31, "adatom's_rough_share_of_the_motion_along_the_path": 0.94, "atoms_around_the_adatom_A": "Ni 0.00 0.00 0.00; Pd -0.76 0.92 -1.99; Pd 0.75 -1.60 -1.51; Pd -1.99 -1.40 -1.36; Pd 1.98 0.80 -1.80; Pd 0.67 3.14 -2.34; Pd -0.69 -3.79 -1.07; Pd 3.44 -1.48 -1.46; Pd -0.69 -1.18 -3.79; Pd -3.46 0.85 -1.90"}, "site at the brink": {"energy_over_the_terrace_site_eV": 0.014, "nearest_neighbours_A": "2 Pd at 2.38, 1 Pd at 2.40", "distance_beyond_the_edge's_row_A": -1.52, "height_over_the_edge's_row_A": 1.81, "most_displaced_atom_of_the_slab": "Pd, by 0.07 Å", "adatom's_Bader_charge_e": 0.26, "adatom's_Hirshfeld_moment_muB": 1.0, "cell's_moment_muB": 4.46, "change_in_the_work_function_eV": -0.32, "atoms_around_the_adatom_A": "Ni 0.00 0.00 0.00; Pd 1.41 0.47 -1.86; Pd -1.41 0.47 -1.86; Pd 0.00 -1.91 -1.45; Pd 0.00 2.73 -2.27; Pd 2.74 -1.84 -1.45; Pd -2.74 -1.84 -1.45"}, "saddle of the descent by a hop": {"energy_over_the_terrace_site_eV": 0.689, "nearest_neighbours_A": "2 Pd at 2.31", "distance_beyond_the_edge's_row_A": 0.89, "height_over_the_edge's_row_A": 1.55, "most_displaced_atom_of_the_slab": "Pd, by 0.11 Å", "adatom's_Bader_charge_e": 0.23, "adatom's_Hirshfeld_moment_muB": 1.06, "cell's_moment_muB": 5.52, "change_in_the_work_function_eV": -0.31, "adatom's_rough_share_of_the_motion_along_the_path": 0.96, "atoms_around_the_adatom_A": "Ni 0.00 0.00 0.00; Pd 1.47 0.55 -1.68; Pd -1.47 0.56 -1.68; Pd 0.00 2.81 -2.05; Pd 1.37 -1.56 -3.35; Pd -1.37 -1.56 -3.35; Pd 0.00 0.76 -3.94"}, "saddle of the descent by exchange": {"energy_over_the_terrace_site_eV": 0.331, "nearest_neighbours_A": "1 Pd at 2.29, 1 Pd at 2.32, 2 Pd at 2.53", "distance_beyond_the_edge's_row_A": -0.7, "height_over_the_edge's_row_A": 1.14, "most_displaced_atom_of_the_slab": "Pd, by 1.13 Å, with its neighbours 1 Ni at 2.29, 1 Pd at 2.49, 1 Pd at 2.54, 1 Pd at 2.70 Å", "adatom's_Bader_charge_e": 0.24, "adatom's_Hirshfeld_moment_muB": 1.01, "cell's_moment_muB": 5.64, "change_in_the_work_function_eV": -0.1, "adatom's_rough_share_of_the_motion_along_the_path": 0.4, "atoms_around_the_adatom_A": "Ni 0.00 0.00 0.00; Pd 1.07 -1.84 -0.85; Pd -1.00 1.52 -1.44; Pd -2.21 -0.84 -0.91; Pd 1.77 1.27 -1.30; Pd -0.86 -0.71 -3.15; Pd 3.41 -0.88 -0.91; Pd 1.82 -0.73 -3.19; Pd 0.46 1.63 -3.70; Pd 0.44 3.67 -1.82; Pd -3.67 1.43 -1.38"}, "site at the step's foot": {"energy_over_the_terrace_site_eV": -0.926, "nearest_neighbours_A": "2 Pd at 2.41, 2 Pd at 2.53, 1 Pd at 2.60", "distance_beyond_the_edge's_row_A": 2.17, "height_over_the_edge's_row_A": -0.25, "most_displaced_atom_of_the_slab": "Pd, by 0.11 Å", "adatom's_Bader_charge_e": 0.28, "adatom's_Hirshfeld_moment_muB": 1.05, "cell's_moment_muB": 7.83, "change_in_the_work_function_eV": -0.08, "atoms_around_the_adatom_A": "Ni 0.00 0.00 0.00; Pd 1.44 0.06 -1.93; Pd -1.44 0.06 -1.93; Pd 1.37 2.12 -0.15; Pd -1.37 2.12 -0.15; Pd 0.00 -2.21 -1.36; Pd 0.00 2.39 -2.45; Pd -2.74 -2.26 -1.44; Pd 2.74 -2.26 -1.44"}, "saddle along the step's foot": {"energy_over_the_terrace_site_eV": -0.317, "nearest_neighbours_A": "1 Pd at 2.31, 1 Pd at 2.54, 1 Pd at 2.55, 1 Pd at 2.62", "distance_beyond_the_edge's_row_A": 2.83, "height_over_the_edge's_row_A": -0.29, "most_displaced_atom_of_the_slab": "Pd, by 0.25 Å", "adatom's_Bader_charge_e": 0.3, "adatom's_Hirshfeld_moment_muB": 1.07, "cell's_moment_muB": 7.44, "change_in_the_work_function_eV": -0.12, "adatom's_rough_share_of_the_motion_along_the_path": 0.88, "atoms_around_the_adatom_A": "Ni 0.00 0.00 0.00; Pd 0.00 0.74 -2.19; Pd -1.36 -1.59 -1.45; Pd 1.36 -1.59 -1.45; Pd 0.00 2.61 -0.25; Pd -2.74 0.70 -1.92; Pd 2.75 0.70 -1.92; Pd -2.74 2.77 -0.25; Pd 2.74 2.77 -0.25; Pd 0.00 -3.93 -1.07; Pd 0.00 -1.28 -3.91"}}, "clean_surface": {"work_function_eV": {"PBEsol": 5.22, "r²SCAN+rVV10": 5.1, "RPBE": 4.89}, "largest_Hirshfeld_moment_of_an_atom_muB": {"PBEsol": 0.0, "r²SCAN+rVV10": 0.48, "RPBE": 0.37}}, "free_atom": {"moment_muB": {"PBEsol": 2.0, "r²SCAN+rVV10": 2.0, "RPBE": 2.0}}, "notes_on_the_results": {"doubts": ["The clean slab is magnetic in r²SCAN+rVV10 (up to 0.48 μB on an atom) and RPBE (up to 0.37 μB on an atom), but not in PBEsol. That magnetism may be an error of the functional, which its values then carry."]}, "run_times": ["r²SCAN+rVV10 relaxation of a bulk metal in the DFT code (1 atoms): 9 s on 8 vCPUs (AMD EPYC).", "r²SCAN+rVV10 relaxation of a clean slab (80 atoms): 2,208 s on 16 vCPUs (AMD EPYC).", "PBEsol relaxation of a bulk metal in the DFT code (1 atoms): 7 s on 8 vCPUs (AMD EPYC).", "PBEsol relaxation of a clean slab, 2 runs (80 atoms): 190 to 697 s each on 16 vCPUs (Intel Xeon).", "search for sites and paths on the learned potential PET-OMat-S v1.0.0 (81 atoms): 203 s on 8 vCPUs (Intel Xeon).", "PBEsol single points that steer the search in the DFT code, 7 runs (81 atoms): 13 to 25 s each on one H100.", "search for sites and paths on the learned potential PET-OMat-S v1.0.0, corrected to the DFT points so far, 3 runs (81 atoms): 162 to 232 s each on 8 vCPUs (AMD EPYC, Intel Xeon).", "PBEsol points that settle a minimum, and its search for lower states, in the DFT code, 3 runs (81 atoms): 30 to 31 s each on one H100.", "PBEsol points that settle a saddle, and its search for lower states, in the DFT code, 4 runs (81 atoms): 40 to 43 s each on one H100.", "PBEsol single point of a clean slab, with the search for lower states, in the DFT code (80 atoms): 1,566 s on 16 vCPUs (Intel Xeon).", "PBEsol states of a free atom in the DFT code (1 atoms): 58 s on 8 vCPUs (AMD EPYC).", "PBEsol single points for the adatom's vibrations in the DFT code, 6 runs (81 atoms): 32 to 47 s each on one H100.", "r²SCAN+rVV10 single point of a clean slab, with the search for lower states, in the DFT code (80 atoms): 855 s on 16 vCPUs (Intel Xeon).", "r²SCAN+rVV10 states of a free atom in the DFT code (1 atoms): 150 s on 8 vCPUs (AMD EPYC).", "r²SCAN+rVV10 points that settle a minimum, and its search for lower states, in the DFT code, 4 runs (81 atoms): 50 to 61 s each on one H100.", "r²SCAN+rVV10 points that settle a saddle, and its search for lower states, in the DFT code, 4 runs (81 atoms): 71 to 151 s each on one H100.", "RPBE relaxation of a bulk metal in the DFT code (1 atoms): 12 s on 8 vCPUs (AMD EPYC).", "RPBE relaxation of a clean slab, 2 runs (80 atoms): 157 to 721 s each on 16 vCPUs (AMD EPYC 9755).", "RPBE single point of a clean slab, with the search for lower states, in the DFT code (80 atoms): 716 s on 16 vCPUs (AMD EPYC 9755).", "RPBE states of a free atom in the DFT code (1 atoms): 18 s on 8 vCPUs (AMD EPYC).", "RPBE points that settle a minimum, and its search for lower states, in the DFT code, 4 runs (81 atoms): 38 to 48 s each on one H100.", "RPBE points that settle a saddle, and its search for lower states, in the DFT code, 4 runs (81 atoms): 46 to 70 s each on one H100."]}